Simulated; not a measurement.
{"material": "HfSn on CdTe(110)", "family": "metallic compounds on III–V and II–VI semiconductors", "design": {"semiconductor": "CdTe", "face": "(110)", "contact": "HfSn"}, "name": "HfSn on CdTe(110)", "semiconductor": "CdTe", "semiconductor_face": "(110)", "contact": "HfSn", "contact_structure": "relaxed from COD 2310242", "contact_space_group": "P2_13", "spin": "none, so any magnetic order is left out", "terminating_element": null, "segregated_element": null, "method": "Periodic cells of alternating semiconductor and contact, each with two interfaces and its own orientation of the contact, which takes the strain. The learned potential PET-MAD chose each cell's endings and arrangement. Our DFT code then relaxed all but the semiconductor's middle in r²SCAN (PAW, 480 eV). A barrier joins r²SCAN's Fermi level to the bulk's HSE06 band edges through the electrostatic potential in that middle, with spin–orbit coupling in the valence edge. It and the interface energy are means of the cell's two interfaces. The interface energy is against the bulk semiconductor and the strained contact, whose strain energy is the learned potential's, at the chemical potentials given, which are in the middle of any range that is left free, and against the pure element for any added atoms. That with no reservoir has each cell at the potentials that favour it least, of those that the two crystals allow. A relaxation has settled once its forces are under 0.12 eV/Å and the next step promises under 0.03 eV, or once they are under 0.35 eV/Å and two steps have gained under 0.03 eV.", "check_against_measurements": {"summary": "This method failed its comparison with measurements on such contacts. Against 47 published barriers of cleanly laid contacts on III–V crystals, nearly all pure metals and two on an antimony-covered face, it was 0.30 eV off (root mean square), and 0.19 eV too low on average. The difference between two contacts on one crystal was 0.22 eV off, which is worse than the 0.17 eV of predicting none, though the difference between two semiconductors under one metal did beat that. These compounds, the ordered alloys and interface energies are unchecked. So these values are this method's, and aren't known to be a real contact's.", "properties": {}}, "notes": ["every interface is clean and at 0 K; the search lets the outer 3 to 4 Å of each crystal mix, which for a reactive metal can take up most or all of the contact, as that may be only 11 Å thick", "the search is short and can miss the lowest arrangement, and the barriers have no image lowering or band bending", "the k-mesh is shifted to leave out the zone's centre, so states at a band's very edge aren't sampled; a negative barrier means that the Fermi level lies in the band, and its size is rough", "VASP supplied the band edges' small steps from the k-mesh to the true extrema, and the spin–orbit shift", "the comparison with measurements above has no II–VI crystal; in a separate one, electron barriers on ZnS, ZnTe and CdTe were nearly 0.4 eV too low"], "caution": "Some of these results are doubtful; see the notes after them.", "electron_barrier_eV": 0.08, "hole_barrier_eV": 1.16, "hse06_band_gap_eV": 1.24, "interface_energy_J_per_m2": 0.51, "interface_energy_with_no_reservoir_J_per_m2": 0.83, "values_are": "means over the cells", "cells_without_a_result": 0, "barrier_standard_error_eV": 0.13, "barrier_standard_error_is": "from these cells' scatter", "chemical_potentials_against_the_elements_eV": {"Cd": -0.57, "Te": -0.57, "Hf": -0.36, "Sn": -0.36}, "cells": [{"contact_face": "(110)", "contact_strains_percent": [0.7, 0.7], "area_angstrom2": 91.3, "formula": "Cd29Hf30Sn26Te34", "electron_barrier_eV": -0.05, "hole_barrier_eV": 1.29, "interface_energy_J_per_m2": 0.48, "k_mesh": [4, 2, 1], "largest_force_eV_per_angstrom": 0.049, "relaxation_settled": true, "thickest_mixed_layer_angstrom": 1.0, "contact_atoms": 56, "contact_atoms_over_3.6_angstrom_from_the_semiconductors": 34, "structure_from_the_learned_potential": {"lattice_angstrom": [[4.639, 6.561, 0.0], [-9.278, 6.561, 0.0], [-4.639, -0.086, 38.104]], "species": ["Sn", "Sn", "Hf", "Hf", "Sn", "Sn", "Sn", "Sn", "Hf", "Sn", "Hf", "Sn", "Te", "Hf", "Hf", "Hf", "Hf", "Te", "Te", "Cd", "Te", "Te", "Te", "Cd", "Cd", "Te", "Te", "Te", "Cd", "Cd", "Cd", "Te", "Te", "Te", "Cd", "Cd", "Cd", "Te", "Te", "Te", "Cd", "Cd", "Cd", "Te", "Te", "Te", "Cd", "Cd", "Cd", "Te", "Te", "Te", "Cd", "Cd", "Cd", "Te", "Te", "Te", "Cd", "Cd", "Cd", "Te", "Te", "Te", "Cd", "Cd", "Cd", "Cd", "Cd", "Cd", "Te", "Te", "Te", "Te", "Cd", "Te", "Te", "Cd", "Sn", "Hf", "Te", "Hf", "Sn", "Hf", "Hf", "Hf", "Hf", "Hf", "Hf", "Sn", "Sn", "Sn", "Sn", "Sn", "Sn", "Hf", "Hf", "Sn", "Sn", "Hf", "Hf", "Hf", "Hf", "Sn", "Sn", "Hf", "Hf", "Sn", "Sn", "Sn", "Sn", "Hf", "Hf", "Sn", "Sn", "Hf", "Hf", "Hf", "Hf"], "cartesian_positions_angstrom": [[2.437, 5.331, -15.47], [-2.239, 8.584, -15.342], [-4.158, 3.165, -15.17], [-8.855, 6.42, -14.985], [-6.045, 5.364, -14.506], [-1.394, 2.298, -14.274], [-2.234, 5.353, -14.134], [-7.026, 8.656, -13.579], [0.459, 4.606, -13.374], [-3.976, 10.357, -13.446], [-4.216, 7.407, -13.323], [-0.082, 7.644, -13.103], [3.488, 6.049, -12.312], [-2.92, 3.47, -12.066], [-7.339, 6.14, -12.062], [-1.59, 9.827, -11.908], [0.003, 1.96, -11.557], [-4.627, 5.536, -11.084], [-0.515, 4.669, -10.775], [-3.659, 11.36, -9.697], [-2.417, 1.89, -9.603], [-7.407, 7.941, -9.401], [-2.157, 8.465, -9.358], [0.133, 6.738, -8.934], [-4.678, 7.186, -8.771], [-4.618, 5.007, -6.953], [-4.754, 11.39, -7.062], [-0.005, 4.864, -6.863], [-2.316, 9.954, -6.813], [-7.034, 9.714, -7.02], [-2.33, 3.238, -7.05], [-2.32, 8.201, -4.639], [-6.959, 8.201, -4.639], [-2.32, 1.64, -4.639], [-4.639, 6.561, -4.639], [-9.278, 6.561, -4.639], [0.0, 6.561, -4.639], [-4.639, 4.92, -2.32], [-4.639, 11.481, -2.32], [0.0, 4.92, -2.32], [-2.32, 9.841, -2.32], [-6.959, 9.841, -2.32], [-2.32, 3.28, -2.32], [-2.32, 8.201, 0.0], [-6.959, 8.201, 0.0], [-2.32, 1.64, 0.0], [-4.639, 6.561, 0.0], [-9.278, 6.561, 0.0], [0.0, 6.561, 0.0], [-4.639, 4.92, 2.32], [-4.639, 11.481, 2.32], [0.0, 4.92, 2.32], [-2.32, 9.841, 2.32], [-6.959, 9.841, 2.32], [-2.32, 3.28, 2.32], [-2.32, 8.201, 4.639], [-6.959, 8.201, 4.639], [-2.32, 1.64, 4.639], [-4.639, 6.561, 4.639], [-9.278, 6.561, 4.639], [0.0, 6.561, 4.639], [-4.662, 4.902, 6.95], [-4.624, 11.338, 6.827], [0.001, 4.984, 7.048], [-2.279, 9.74, 7.052], [-7.005, 9.835, 6.939], [-2.314, 3.368, 6.854], [-0.002, 0.1, 8.85], [-0.059, 6.745, 9.253], [-4.555, 6.595, 9.173], [-6.942, 8.147, 9.207], [-2.304, 1.716, 9.159], [-2.341, 8.358, 9.622], [-4.738, 11.721, 11.28], [-1.808, 3.022, 11.588], [-3.541, 5.452, 11.727], [0.205, 5.418, 12.088], [-4.456, 8.874, 12.119], [-7.273, 8.247, 12.26], [-1.853, 7.557, 13.091], [-1.823, 10.498, 13.11], [2.68, 4.428, 13.208], [2.939, 7.396, 13.697], [-8.274, 6.094, 13.904], [-3.784, 3.106, 13.969], [-0.073, 3.139, 14.069], [-4.898, 6.348, 14.108], [0.536, 6.23, 14.955], [-3.918, 9.402, 15.055], [-2.216, 5.282, 15.141], [-6.807, 8.523, 15.19], [-1.098, 8.47, 15.856], [3.595, 5.166, 15.893], [-6.94, 5.319, 16.344], [-2.441, 2.013, 16.382], [-4.215, 4.385, 17.076], [0.358, 1.104, 17.012], [-4.236, 7.313, 17.098], [0.374, 4.042, 16.991], [-6.101, 9.492, 17.94], [-1.381, 6.249, 17.923], [-2.517, 9.52, 18.144], [2.067, 6.174, 18.186], [-4.499, 11.756, 18.974], [0.134, 8.535, 19.047], [-6.391, 6.292, 19.089], [-1.741, 2.952, 19.068], [-3.484, 5.293, 19.789], [1.06, 1.961, 19.737], [-4.565, 8.552, 20.215], [-0.008, 5.254, 20.31], [-1.859, 7.732, 21.07], [2.697, 4.312, 20.915], [-1.863, 10.658, 21.039], [2.564, 7.254, 21.007], [-8.514, 6.212, 21.769], [-3.794, 2.895, 21.92], [-4.825, 6.364, 22.166], [-0.424, 2.835, 22.131]]}, "structure_relaxed_in_r2scan": {"lattice_angstrom": [[4.639, 6.561, 0.0], [-9.278, 6.561, 0.0], [-4.692, -0.068, 38.122]], "species": ["Sn", "Sn", "Hf", "Hf", "Sn", "Sn", "Sn", "Sn", "Hf", "Sn", "Hf", "Sn", "Te", "Hf", "Hf", "Hf", "Hf", "Te", "Te", "Cd", "Te", "Te", "Te", "Cd", "Cd", "Te", "Te", "Te", "Cd", "Cd", "Cd", "Te", "Te", "Te", "Cd", "Cd", "Cd", "Te", "Te", "Te", "Cd", "Cd", "Cd", "Te", "Te", "Te", "Cd", "Cd", "Cd", "Te", "Te", "Te", "Cd", "Cd", "Cd", "Te", "Te", "Te", "Cd", "Cd", "Cd", "Te", "Te", "Te", "Cd", "Cd", "Cd", "Cd", "Cd", "Cd", "Te", "Te", "Te", "Te", "Cd", "Te", "Te", "Cd", "Sn", "Hf", "Te", "Hf", "Sn", "Hf", "Hf", "Hf", "Hf", "Hf", "Hf", "Sn", "Sn", "Sn", "Sn", "Sn", "Sn", "Hf", "Hf", "Sn", "Sn", "Hf", "Hf", "Hf", "Hf", "Sn", "Sn", "Hf", "Hf", "Sn", "Sn", "Sn", "Sn", "Hf", "Hf", "Sn", "Sn", "Hf", "Hf", "Hf", "Hf"], "cartesian_positions_angstrom": [[2.427, 5.312, -15.482], [-2.234, 8.624, -15.214], [-4.161, 3.209, -15.175], [-8.88, 6.362, -14.961], [-6.075, 5.329, -14.509], [-1.431, 2.28, -14.336], [-2.285, 5.413, -14.132], [-7.102, 8.662, -13.6], [0.393, 4.567, -13.439], [-4.036, 10.374, -13.298], [-4.336, 7.498, -13.384], [-0.133, 7.663, -13.091], [3.492, 6.049, -12.312], [-2.826, 3.478, -12.07], [-7.282, 6.178, -12.069], [-1.596, 9.848, -11.881], [0.015, 1.94, -11.579], [-4.565, 5.54, -11.124], [-0.494, 4.682, -10.784], [-3.552, 11.328, -9.721], [-2.374, 1.867, -9.601], [-7.356, 8.005, -9.377], [-2.146, 8.425, -9.305], [0.166, 6.72, -8.948], [-4.671, 7.137, -8.787], [-4.617, 4.982, -6.926], [-4.739, 11.453, -7.075], [0.015, 4.859, -6.841], [-2.344, 9.958, -6.837], [-6.99, 9.724, -7.044], [-2.315, 3.244, -7.083], [-2.32, 8.201, -4.639], [-6.959, 8.201, -4.639], [-2.32, 1.64, -4.639], [-4.639, 6.561, -4.639], [-9.278, 6.561, -4.639], [0.0, 6.561, -4.639], [-4.639, 4.92, -2.32], [-4.639, 11.481, -2.32], [0.0, 4.92, -2.32], [-2.32, 9.841, -2.32], [-6.959, 9.841, -2.32], [-2.32, 3.28, -2.32], [-2.32, 8.201, 0.0], [-6.959, 8.201, 0.0], [-2.32, 1.64, 0.0], [-4.639, 6.561, 0.0], [-9.278, 6.561, 0.0], [0.0, 6.561, 0.0], [-4.639, 4.92, 2.32], [-4.639, 11.481, 2.32], [0.0, 4.92, 2.32], [-2.32, 9.841, 2.32], [-6.959, 9.841, 2.32], [-2.32, 3.28, 2.32], [-2.32, 8.201, 4.639], [-6.959, 8.201, 4.639], [-2.32, 1.64, 4.639], [-4.639, 6.561, 4.639], [-9.278, 6.561, 4.639], [0.0, 6.561, 4.639], [-4.651, 4.895, 6.93], [-4.639, 11.332, 6.804], [-0.001, 5.006, 7.048], [-2.286, 9.742, 7.064], [-7.03, 9.84, 6.955], [-2.298, 3.353, 6.893], [-0.017, 0.051, 8.884], [-0.06, 6.748, 9.319], [-4.539, 6.6, 9.164], [-6.958, 8.11, 9.17], [-2.285, 1.71, 9.194], [-2.338, 8.385, 9.585], [-4.688, 11.625, 11.267], [-1.717, 3.048, 11.612], [-3.552, 5.411, 11.694], [0.243, 5.428, 12.087], [-4.499, 8.768, 12.163], [-7.323, 8.271, 12.217], [-1.896, 7.486, 13.175], [-1.79, 10.446, 13.176], [2.729, 4.408, 13.221], [2.965, 7.404, 13.671], [-8.249, 6.08, 13.902], [-3.745, 3.078, 14.004], [-0.075, 3.147, 14.12], [-4.882, 6.342, 14.09], [0.582, 6.247, 14.971], [-3.923, 9.434, 15.099], [-2.188, 5.246, 15.141], [-6.78, 8.502, 15.15], [-1.086, 8.478, 15.89], [3.586, 5.218, 15.916], [-6.919, 5.321, 16.367], [-2.352, 2.015, 16.396], [-4.188, 4.364, 17.088], [0.425, 1.112, 17.026], [-4.237, 7.299, 17.091], [0.354, 4.053, 17.026], [-6.139, 9.496, 17.907], [-1.394, 6.233, 17.921], [-2.519, 9.513, 18.187], [2.074, 6.19, 18.232], [-4.479, 11.729, 18.959], [0.143, 8.495, 19.053], [-6.395, 6.307, 19.123], [-1.768, 2.986, 19.157], [-3.506, 5.356, 19.79], [1.047, 2.009, 19.784], [-4.62, 8.599, 20.234], [-0.033, 5.295, 20.344], [-1.912, 7.751, 21.05], [2.688, 4.334, 20.924], [-1.957, 10.688, 21.061], [2.495, 7.272, 21.118], [-8.562, 6.282, 21.757], [-3.893, 2.933, 21.916], [-4.877, 6.398, 22.164], [-0.439, 2.892, 22.199]]}}, {"contact_face": "(110)", "contact_strains_percent": [0.7, 0.7], "area_angstrom2": 91.3, "formula": "Cd30Hf24Sn23Te35", "electron_barrier_eV": 0.21, "hole_barrier_eV": 1.03, "interface_energy_J_per_m2": 0.53, "k_mesh": [4, 2, 1], "largest_force_eV_per_angstrom": 0.035, "relaxation_settled": true, "thickest_mixed_layer_angstrom": 0.0, "contact_atoms": 47, "contact_atoms_over_3.6_angstrom_from_the_semiconductors": 26, "structure_from_the_learned_potential": {"lattice_angstrom": [[4.639, 6.561, 0.0], [-9.278, 6.561, 0.0], [-4.033, 3.249, 36.758]], "species": ["Hf", "Sn", "Hf", "Sn", "Hf", "Hf", "Hf", "Hf", "Sn", "Sn", "Hf", "Hf", "Sn", "Sn", "Cd", "Te", "Te", "Te", "Te", "Cd", "Te", "Te", "Cd", "Te", "Cd", "Cd", "Te", "Te", "Te", "Cd", "Cd", "Cd", "Te", "Te", "Te", "Cd", "Cd", "Cd", "Te", "Te", "Te", "Cd", "Cd", "Cd", "Te", "Te", "Te", "Cd", "Cd", "Cd", "Te", "Te", "Te", "Cd", "Cd", "Cd", "Te", "Te", "Te", "Cd", "Cd", "Cd", "Te", "Te", "Te", "Cd", "Cd", "Cd", "Cd", "Cd", "Cd", "Te", "Te", "Te", "Te", "Cd", "Te", "Te", "Te", "Sn", "Hf", "Hf", "Sn", "Sn", "Hf", "Hf", "Hf", "Hf", "Hf", "Sn", "Sn", "Hf", "Sn", "Sn", "Sn", "Sn", "Hf", "Hf", "Sn", "Sn", "Hf", "Hf", "Hf", "Hf", "Sn", "Sn", "Hf", "Hf", "Sn", "Sn", "Sn", "Sn"], "cartesian_positions_angstrom": [[-7.269, 8.956, -15.882], [-2.62, 2.804, -15.872], [-2.629, 5.815, -15.754], [-7.161, 5.993, -15.696], [-0.774, 0.724, -14.854], [-5.103, 4.007, -14.558], [-4.23, 10.543, -14.482], [0.351, 7.143, -14.528], [2.252, 4.944, -14.302], [-2.256, 8.345, -14.109], [-0.388, 3.815, -13.875], [-5.074, 7.141, -13.839], [-7.689, 8.334, -13.093], [-2.655, 2.29, -12.916], [-2.872, 5.224, -12.814], [-4.616, 12.565, -12.349], [-4.349, 9.08, -12.026], [-0.312, 5.925, -11.835], [-5.543, 5.129, -11.81], [0.36, 3.073, -10.907], [-2.207, 1.93, -9.525], [-2.299, 8.287, -9.31], [-4.545, 6.573, -9.273], [-7.005, 8.243, -9.197], [-0.071, 0.088, -9.139], [0.083, 6.898, -9.003], [-4.67, 4.906, -6.987], [-4.66, 11.464, -6.976], [0.025, 4.948, -6.988], [-2.337, 9.784, -6.968], [-6.971, 9.845, -6.892], [-2.321, 3.293, -6.973], [-2.32, 8.201, -4.639], [-6.959, 8.201, -4.639], [-2.32, 1.64, -4.639], [-4.639, 6.561, -4.639], [-9.278, 6.561, -4.639], [0.0, 6.561, -4.639], [-4.639, 4.92, -2.32], [-4.639, 11.481, -2.32], [0.0, 4.92, -2.32], [-2.32, 9.841, -2.32], [-6.959, 9.841, -2.32], [-2.32, 3.28, -2.32], [-2.32, 8.201, 0.0], [-6.959, 8.201, 0.0], [-2.32, 1.64, 0.0], [-4.639, 6.561, 0.0], [-9.278, 6.561, 0.0], [0.0, 6.561, 0.0], [-4.639, 4.92, 2.32], [-4.639, 11.481, 2.32], [0.0, 4.92, 2.32], [-2.32, 9.841, 2.32], [-6.959, 9.841, 2.32], [-2.32, 3.28, 2.32], [-2.32, 8.201, 4.639], [-6.959, 8.201, 4.639], [-2.32, 1.64, 4.639], [-4.639, 6.561, 4.639], [-9.278, 6.561, 4.639], [0.0, 6.561, 4.639], [-4.577, 4.883, 6.897], [-4.72, 11.345, 6.838], [0.057, 5.036, 7.109], [-2.296, 9.921, 6.804], [-7.071, 9.698, 7.126], [-2.176, 3.306, 6.939], [-0.09, 7.102, 9.131], [-4.543, 6.701, 9.025], [-4.534, 12.82, 9.151], [-2.477, 8.551, 9.19], [-2.09, 1.618, 9.24], [-6.974, 8.15, 9.615], [-3.737, 4.729, 11.18], [-0.217, 1.959, 11.428], [-4.974, 11.362, 11.747], [-0.721, 8.07, 12.181], [0.683, 4.776, 12.326], [-4.188, 7.479, 12.366], [-6.682, 9.008, 12.82], [-1.985, 5.647, 13.258], [-6.714, 6.04, 13.378], [-2.084, 2.598, 13.644], [-4.775, 3.869, 13.848], [-0.137, 0.408, 13.94], [-3.68, 10.287, 14.098], [0.922, 6.92, 14.317], [0.225, 3.869, 15.115], [-1.708, 8.215, 15.202], [2.997, 4.746, 15.157], [-4.356, 7.102, 15.237], [-7.255, 8.158, 15.725], [-2.697, 4.765, 15.921], [-6.072, 4.781, 16.304], [-1.352, 1.509, 16.384], [-4.196, 12.248, 17.0], [0.455, 8.89, 17.014], [-4.23, 9.343, 17.052], [0.352, 5.986, 17.148], [-2.43, 7.086, 17.952], [2.219, 3.806, 17.958], [-5.881, 7.118, 18.15], [-1.254, 3.775, 18.301], [-3.992, 4.725, 18.981], [0.698, 1.461, 19.043], [-2.102, 10.375, 18.993], [2.548, 7.13, 19.02], [-4.891, 11.444, 19.765], [-0.28, 8.137, 19.765], [-3.91, 8.189, 20.205], [0.835, 4.981, 20.3]]}, "structure_relaxed_in_r2scan": {"lattice_angstrom": [[4.639, 6.561, 0.0], [-9.278, 6.561, 0.0], [-4.04, 3.347, 36.908]], "species": ["Hf", "Sn", "Hf", "Sn", "Hf", "Hf", "Hf", "Hf", "Sn", "Sn", "Hf", "Hf", "Sn", "Sn", "Cd", "Te", "Te", "Te", "Te", "Cd", "Te", "Te", "Cd", "Te", "Cd", "Cd", "Te", "Te", "Te", "Cd", "Cd", "Cd", "Te", "Te", "Te", "Cd", "Cd", "Cd", "Te", "Te", "Te", "Cd", "Cd", "Cd", "Te", "Te", "Te", "Cd", "Cd", "Cd", "Te", "Te", "Te", "Cd", "Cd", "Cd", "Te", "Te", "Te", "Cd", "Cd", "Cd", "Te", "Te", "Te", "Cd", "Cd", "Cd", "Cd", "Cd", "Cd", "Te", "Te", "Te", "Te", "Cd", "Te", "Te", "Te", "Sn", "Hf", "Hf", "Sn", "Sn", "Hf", "Hf", "Hf", "Hf", "Hf", "Sn", "Sn", "Hf", "Sn", "Sn", "Sn", "Sn", "Hf", "Hf", "Sn", "Sn", "Hf", "Hf", "Hf", "Hf", "Sn", "Sn", "Hf", "Hf", "Sn", "Sn", "Sn", "Sn"], "cartesian_positions_angstrom": [[-7.282, 8.909, -15.956], [-2.566, 2.739, -15.893], [-2.672, 5.736, -15.84], [-7.199, 5.956, -15.749], [-0.761, 0.626, -14.877], [-5.057, 3.921, -14.667], [-4.279, 10.508, -14.552], [0.336, 7.092, -14.604], [2.247, 4.901, -14.427], [-2.289, 8.299, -14.163], [-0.371, 3.768, -13.93], [-5.077, 7.025, -13.874], [-7.662, 8.26, -13.15], [-2.602, 2.152, -12.944], [-2.836, 5.094, -12.863], [-4.55, 12.525, -12.375], [-4.347, 9.017, -12.106], [-0.268, 5.897, -11.861], [-5.45, 5.068, -11.79], [0.568, 3.182, -11.017], [-2.267, 1.884, -9.502], [-2.304, 8.31, -9.318], [-4.548, 6.606, -9.324], [-7.003, 8.305, -9.184], [-0.074, 0.173, -9.123], [0.043, 6.889, -8.98], [-4.68, 4.938, -7.0], [-4.646, 11.49, -6.977], [-0.011, 4.932, -6.96], [-2.335, 9.792, -6.978], [-6.968, 9.886, -6.876], [-2.364, 3.278, -6.996], [-2.32, 8.201, -4.639], [-6.959, 8.201, -4.639], [-2.32, 1.64, -4.639], [-4.639, 6.561, -4.639], [-9.278, 6.561, -4.639], [0.0, 6.561, -4.639], [-4.639, 4.92, -2.32], [-4.639, 11.481, -2.32], [0.0, 4.92, -2.32], [-2.32, 9.841, -2.32], [-6.959, 9.841, -2.32], [-2.32, 3.28, -2.32], [-2.32, 8.201, 0.0], [-6.959, 8.201, 0.0], [-2.32, 1.64, 0.0], [-4.639, 6.561, 0.0], [-9.278, 6.561, 0.0], [0.0, 6.561, 0.0], [-4.639, 4.92, 2.32], [-4.639, 11.481, 2.32], [0.0, 4.92, 2.32], [-2.32, 9.841, 2.32], [-6.959, 9.841, 2.32], [-2.32, 3.28, 2.32], [-2.32, 8.201, 4.639], [-6.959, 8.201, 4.639], [-2.32, 1.64, 4.639], [-4.639, 6.561, 4.639], [-9.278, 6.561, 4.639], [0.0, 6.561, 4.639], [-4.574, 4.854, 6.882], [-4.724, 11.368, 6.844], [0.038, 5.031, 7.087], [-2.318, 9.912, 6.832], [-7.074, 9.718, 7.096], [-2.176, 3.26, 6.996], [-0.105, 7.126, 9.091], [-4.574, 6.657, 9.027], [-4.54, 12.86, 9.163], [-2.504, 8.518, 9.202], [-2.109, 1.623, 9.326], [-6.966, 8.158, 9.51], [-3.802, 4.81, 11.264], [-0.078, 1.879, 11.475], [-4.926, 11.364, 11.801], [-0.746, 8.139, 12.236], [0.677, 4.857, 12.353], [-4.169, 7.606, 12.553], [-6.706, 9.097, 12.942], [-1.998, 5.64, 13.269], [-6.636, 6.153, 13.418], [-2.047, 2.628, 13.641], [-4.82, 3.846, 13.966], [-0.131, 0.448, 14.02], [-3.618, 10.355, 14.142], [0.92, 6.979, 14.356], [0.265, 3.822, 15.182], [-1.725, 8.156, 15.269], [3.005, 4.768, 15.198], [-4.395, 7.06, 15.424], [-7.253, 8.139, 15.837], [-2.627, 4.764, 15.962], [-6.109, 4.714, 16.418], [-1.411, 1.498, 16.421], [-4.195, 12.254, 17.062], [0.45, 8.935, 17.067], [-4.257, 9.363, 17.147], [0.308, 6.006, 17.179], [-2.465, 7.08, 18.02], [2.214, 3.854, 18.013], [-5.924, 7.071, 18.239], [-1.267, 3.78, 18.358], [-4.02, 4.715, 19.088], [0.648, 1.504, 19.086], [-2.136, 10.384, 19.169], [2.502, 7.168, 19.14], [-4.91, 11.523, 19.859], [-0.317, 8.115, 19.802], [-3.955, 8.229, 20.275], [0.814, 4.968, 20.398]]}}], "notes_on_the_results": {"notes": ["in cells 1 and 2 the two interfaces together are rich in the semiconductor's anions, as the search could choose among a face's endings and add atoms; a real contact with fewer to draw on could have another barrier", "at electron barriers under 0.12 eV the Fermi level is inside r²SCAN's own conduction band, whose electrons may hold the barrier up", "the search could add or remove atoms at the chemical potentials given, as if from a reservoir, and the interface energy includes what that gained; had the two crystals been their only source, with pure elements left over, the same cells would give 0.83 J/m², or less if those elements reacted in turn", "the calculated gap is 0.2 to 0.4 eV narrower than the measured one"]}, "run_times": ["structure search with the learned potential PET-MAD, 2 runs (112 to 119 atoms): 516 to 907 s each on 16 vCPUs (AMD EPYC, Intel Xeon).", "r²SCAN relaxation in our DFT code, 2 runs (112 to 119 atoms): 379 to 602 s each on 16 vCPUs (Intel Xeon).", "r²SCAN single point in our DFT code (119 atoms): 1,609 s on 16 vCPUs (AMD EPYC).", "r²SCAN single point in our DFT code (112 atoms): 183 s on 16 vCPUs (AMD EPYC)."]}